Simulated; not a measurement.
{"formula": "MgIrO4", "space_group": "P2_1/c", "property": "dielectric response", "method": {"name": "PBEsol+U (U = 2.5 eV on Ir) perturbation theory, at 0 K", "program": "dft", "known_error": "In our tests of PBEsol on magnetic insulators, nearly all with a U, the electronic permittivity was typically 17% above the measured one (17 crystals, whose mean errors ran from 5 to 40%), and the static one typically 15% off, mostly too high, and at worst by about 43% (19, many measured at room temperature), but no tested crystal had a moment on a 4d or 5d metal."}, "notes": ["HSE06, or a U, can also open a gap in a crystal that is really a metal, and an insulator's response then doesn't apply to it.", "The remaining notes are on the crystal's structure and ground state.", "Without a U, r²SCAN can turn an insulating oxide or halide with moments into a metal.", "The magnetic orders were compared without spin–orbit coupling, which is strong on Ir, and can change which is lowest.", "r²SCAN can give a metal moments that are too large, or that the real one lacks, and can choose the wrong order."], "caution": "Some of these results are doubtful; see the notes after them.", "structure": {"cell": {"a": 5.598, "b": 4.62, "c": 5.443, "beta": 112.76}, "sites": [["Mg", "2a", 0, 0, 0], ["Ir", "2d", 0.5, 0, 0.5], ["O", "4e", 0.1793, 0.1867, 0.3731], ["O", "4e", 0.3561, 0.7096, 0.664]], "relaxed_in": "r²SCAN", "starting_structure": "a calculated one from the Open Quantum Materials Database"}, "values": {"static_permittivity": null, "electronic_permittivity": null, "ionic_permittivity": null, "refractive_index": null, "principal_refractive_indices": null, "birefringence": null, "reflectance_below_the_gap": null, "electronic_polarisability_Å3_per_formula_unit": null, "static_permittivity_tensor": null, "electronic_permittivity_tensor": null, "born_charges_e": null, "infrared_active_frequencies_cm-1": null, "permittivity_that_each_adds": null, "other_optical_frequencies_cm-1": null, "highest_polar_longitudinal_frequency_cm-1": null}, "ground_state": {"method": "r²SCAN", "program": "dft", "energy_above_hull_meV_per_atom": 53, "magnetic_order": "antiferromagnetic"}, "notes_on_the_results": {"notes": ["No permittivity is given. In r²SCAN the gap is under 0.3 eV, so the crystal was relaxed again in PBEsol+U, with a U of 2.5 eV on Ir. These results are for that crystal, and the structure that is given is the one from which it began. The new cell is 0.1% smaller. In PBEsol+U the crystal has no gap, so it screens a steady field completely.", "The crystal has no gap in r²SCAN, and a separate run found one of 0.85 eV in HSE06. That gap is without spin–orbit coupling, which could narrow or close it."]}, "run_times": {"this_property": ["PBEsol+U single point, 12 runs (24 atoms, spin-polarised): from 10 s (24 k-points, light settings) to 18 s (40 k-points) on 4 vCPUs (AMD EPYC), summing to 2.9 min.", "PBEsol+U single point (24 atoms, 360 k-points, spin-polarised): 22 s on 16 vCPUs (AMD EPYC).", "PBEsol+U search for the lowest filling of the orbitals, 2 runs (24 atoms, 12 k-points, spin-polarised, light settings): 8 s to 1.7 min each on 4 vCPUs (AMD EPYC).", "PBEsol+U relaxation (24 atoms, 144 k-points, spin-polarised, 7 steps): 26 s on 16 vCPUs (AMD EPYC).", "PBEsol+U single point with band energies, 3 runs (24 atoms, 360 k-points, spin-polarised): from 21 s (bands at 27 k-points) to 52 s (bands at 257 k-points) on 16 vCPUs (AMD EPYC), summing to 1.7 min.", "Together these used 59 vCPU-minutes."]}}